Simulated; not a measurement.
{"formula": "Ba2MgF6", "space_group": "P2_1/c", "property": "band gap", "method": {"name": "HSE06, without phonons or spin–orbit coupling, but for the values that name the coupling", "program": "dft"}, "notes": ["HSE06's band edges were sought on its k-mesh, at points where the ground state's bands lie at or near their edges, and where its own levels pointed to a narrower gap. So a place that symmetry doesn't fix is usually taken from those bands, and is only rough.", "Coordinates of k are in the reciprocal axes of the conventional cell."], "caution": "The crystal's structure or ground state is in some doubt; see the notes after the results.", "values": {"band_gap_eV": 9.1, "gap_type": "indirect", "valence_top_at": "near k = (0.27, 0.41, −0.09)", "conduction_bottom_at": "Γ", "least_direct_gap_eV": 9.19, "least_direct_gap_at": "Γ", "band_gap_with_spin_orbit_eV": 9.09}, "structure": {"cell": {"a": 5.588, "b": 6.8, "c": 9.452, "beta": 121.46}, "sites": [["Ba", "4e", 0.2806, 0.0923, 0.7374], ["Mg", "2a", 0, 0, 0], ["F", "4e", 0.1377, 0.0397, 0.2357], ["F", "4e", 0.1961, 0.7368, 0.0566], ["F", "4e", 0.336, 0.1414, 0.0378]], "relaxed_in": "r²SCAN", "starting_structure": "a calculated one from the Alexandria database"}, "ground_state": {"method": "r²SCAN", "program": "dft", "energy_above_hull_meV_per_atom": 51, "band_gap_eV": 7.81, "magnetic_order": "none"}, "notes_on_the_results": {"notes": ["The gap with spin–orbit coupling is HSE06's, less the 0.01 eV that the coupling takes from the gap in r²SCAN on this structure.", "The remaining notes are on the crystal's structure and ground state.", "Another structure of this formula, one from Alexandria in space group I4/mmm, lies 44 meV per atom below the crystal."], "on_the_method": {"known_error": "In our tests on 19 halides to which it gave over 6 eV, HSE06 was 2 eV narrower than the measured gap on average."}}, "run_times": {"this_property": ["HSE06 single point with band energies (18 atoms, 24 k-points, bands at 6 k-points): 20 s on 16 vCPUs (AMD EPYC).", "r²SCAN+SOC single point with band energies (18 atoms, 36 k-points, with a search for the band edges over many further k-points): 16 s on 16 vCPUs (AMD EPYC).", "Together these used 9.6 vCPU-minutes.", "Of these, the runs added for a study of the band edges with spin–orbit coupling (methods run: r²SCAN+SOC) used 4.3 vCPU-minutes.", "A calculation may also rest on runs that weren't added for it."]}}